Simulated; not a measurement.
{"formula": "TiSn3O8", "space_group": "Immm", "property": "spin–orbit splittings at the band edges", "method": {"name": "r²SCAN with spin–orbit coupling", "program": "dft", "known_error": "In our tests on 11 semiconductors with no atom heavier than tellurium, r²SCAN's split-off energies were typically 5% under the measured ones (in Carrier and Wei, arXiv:cond-mat/0403409), while its gaps are usually too narrow, and its spin splittings have had only one test against measurement (Sakano et al., arXiv:1205.3005)."}, "notes": ["The bands, and so the gap, were made self-consistent with spin–orbit coupling, with no atom moved.", "The crystal has an inversion, which with time reversal keeps every level twofold, so no band's spins are split.", "Coordinates of k are in the reciprocal axes of the conventional cell.", "The remaining notes are on the crystal's structure and ground state.", "The gap in r²SCAN is typically 20 to 30% too narrow, by our tests."], "values": {"r²SCAN_gap_without_the_coupling_eV": 2.47, "r²SCAN_gap_with_the_coupling_eV": 2.47, "valence_top_at": "Γ", "conduction_bottom_at": "zone-boundary point k = (0, 0, 1)", "valence_spin_splitting_meV": 0, "valence_spin_splitting_coefficient_α_eV_Å": 0, "conduction_spin_splitting_meV": 0, "conduction_spin_splitting_coefficient_α_eV_Å": 0}, "structure": {"cell": {"a": 6.291, "b": 6.669, "c": 6.681}, "sites": [["Ti", "2a", 0, 0, 0], ["Sn", "2b", 0, 0.5, 0.5], ["Sn", "4f", 0.2492, 0.5, 0], ["O", "4g", 0, 0.2997, 0], ["O", "4h", 0, 0.1964, 0.5], ["O", "8m", 0.2392, 0, 0.1906]], "relaxed_in": "r²SCAN", "starting_structure": "an ordered model of a disordered alloy, made by putting other elements into a structure from the Materials Project or the Crystallography Open Database and relaxing it with the learned potential PET-OMat"}, "ground_state": {"method": "r²SCAN", "program": "dft", "energy_above_hull_meV_per_atom": 28, "magnetic_order": "none"}, "notes_on_the_results": {"notes": ["Without the coupling, neither edge is a threefold level that lies clear of the other bands, so no split-off energy is given."]}, "run_times": {"this_property": ["r²SCAN+SOC single point with band energies (12 atoms, 4×4×4 k-mesh, with a search for the band edges over many further k-points): 8 s on 16 vCPUs (AMD EPYC)."]}}